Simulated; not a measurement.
{"formula": "NaFeO2", "space_group": "P4_12_12", "property": "lattice thermal conductivity", "of": {"temperature_K": 600}, "method": {"name": "the phonons' Boltzmann equation with three-phonon, four-phonon and isotope scattering but none by spins, and wave-like tunnelling between branches, on forces from r²SCAN+U", "program": "The DFT code, phono3py 4.13 and FourPhonon 1.3, with our own scripts for the force constants", "known_error": "In our tests near 300 K, some in PBEsol, crystals that were too anharmonic for this method or had imaginary modes came out at 0.3 to 4 times the measured value."}, "notes": ["The crystal is taken as perfectly ordered, and any mixing of its elements on one kind of site, as in a solid solution, would usually lower the conductivity, and greatly if their masses differ widely.", "The forces are those of the antiferromagnetic state that was calculated, at 0 K. Heat that the spins carry is left out, and so is their scattering of phonons. That scattering would lower the lattice's part, above all where the spins are disordered. In our test at 300 K, MnF₂, MnO and MnTe, and NiO and Fe₂O₃ with a U, came out at 0.7 to 1.4 times their measured conductivities, but Cr₂O₃ at 3.4 times.", "Wavevectors q are in the reciprocal axes of the conventional cell.", "The remaining notes are on the crystal's structure and ground state.", "A real form can lie above another if it is made at high pressure or temperature. DFT can also misrank two forms, as r²SCAN puts rutile above anatase, and hcp Co above bcc.", "In our tests on oxides, the gap in r²SCAN with a U missed measured ones by 0.5 eV on average, and was about as often too wide as too narrow.", "r²SCAN+U can choose the wrong magnetic order, or give one to a crystal that really has none."], "caution": "Some of these results are doubtful; see the notes after them.", "values": {"conductivity_W_per_m_K": null}, "structure": {"cell": {"a": 5.562, "c": 7.185}, "sites": [["Na", "4a", 0.198, 0.198, 0], ["Fe", "4a", 0.8141, 0.8141, 0], ["O", "8b", 0.1464, 0.7783, 0.9636]], "relaxed_in": "r²SCAN+U (U = 2.5 eV on Fe)", "starting_structure": "a calculated one from the Materials Project"}, "ground_state": {"method": "r²SCAN+U", "program": "dft", "energy_above_hull_meV_per_atom": 10, "magnetic_order": "antiferromagnetic"}, "notes_on_the_results": {"notes": ["The conductivity isn't settled, since at 600 K the calculated widths of its phonons are on average 8.1% of their frequencies, and we trust this perturbation theory only up to 8%. The fitted force constants give no imaginary phonon.", "The solution itself came to 2.05 W/(m K), as a mean over directions. That and the figures below may be far off, and count as no values. In our tests, crystals that were too anharmonic mostly came out at 0.4 to 0.9 times their measured conductivities, but CuI at 4 times. The force constants were fitted to the forces in 86 randomly displaced supercells, with Born charges found by perturbation theory with PBEsol+U, on the crystal as relaxed in that, with a U of 3.5 eV on Fe.", "By direction, the solution came to 1.79 W/(m K) in the plane of a and b, and 2.58 along c.", "The heat capacity is 2.79 MJ/(m³ K). In displacements as large as classical thermal motion's, the cubic forces are 29% of the harmonic ones. The strongest bonds set that figure, which says little of a loosely held atom. Over all the modes, most of which carry little heat, the phonons' widths are on average 8.1% of their frequencies. Four-phonon collisions make 25% of the scattering of those that carry the heat.", "Half of the heat is carried by phonons below 52 cm⁻¹, and nine tenths below 171, in a spectrum that reaches 744 and whose widest gap runs from 507 to 620. Half is carried by free paths of over 11 nm, in modes that hold 0.62% of the heat capacity. Half is carried by phonons that are faster than 2.9 km/s, and half by those that live longer than 2.8 ps. These medians follow whichever modes still carry the heat, so more scattering can raise them.", "By frequency, in steps of 25 cm⁻¹ from zero, the shares of the heat are 18, 30, 18, 11, 6, 4, 3, 3 and 2%, with 5% above 225. By branch, counted from the lowest at each wavevector, the first 6 carry 20, 34, 13, 10, 3 and 3%, and the other 42 together 18%.", "These are the 8 modes with the largest shares of the heat on this mesh of 567 wavevectors, each with its number of equivalent wavevectors, its frequency, speed and lifetime, and their joint share: branch 2 at q = (1/9, 0, 0), ×4, 22 cm⁻¹, 3.3 km/s, 36 ps, 6.7%; branch 2 at q = (1/9, 0, 1/7), ×8, 30 cm⁻¹, 3.1 km/s, 16 ps, 4.7%; branch 1 at q = (1/9, 0, 0), ×4, 20 cm⁻¹, 3.0 km/s, 25 ps, 3.9%; branch 2 at q = (0, 0, 1/7), ×2, 22 cm⁻¹, 3.5 km/s, 31 ps, 3.2%; branch 2 at q = (1/9, 1/9, 0), ×4, 31 cm⁻¹, 3.2 km/s, 17 ps, 2.6%; branch 1 at q = (0, 0, 1/7), ×2, 22 cm⁻¹, 3.3 km/s, 26 ps, 2.4%; branch 3 at q = (1/9, 0, 1/7), ×8, 58 cm⁻¹, 5.8 km/s, 2.4 ps, 2.4%; branch 3 at q = (0, 0, 1/7), ×2, 42 cm⁻¹, 6.2 km/s, 6.4 ps, 2.1%. The modes nearest Γ also stand for the longer waves that the mesh misses, so their shares, and those of the lowest frequencies, depend on the mesh. The four-phonon rates are sampled at random, so the lifetime and share of a mode that is scattered mostly that way can be far off.", "It would be 25% higher without four-phonon scattering, the same with one isotope of each element, and the same by relaxation times, which treat every collision as resisting the flow. Tunnelling between modes gives 32% of it, or 0.66 W/(m K), which is left out of the shares of the heat above. Our own correction for the longest sound waves, which phono3py's mesh samples poorly, gives 10% of the conductivity. In grains of 100 nm, whose walls scatter every phonon, it is 1.78 W/(m K), or 87% as much. That includes 0.66 W/(m K) of tunnelling, which was calculated again with the walls' scattering added to the modes' widths. Of the heat in those grains, tunnelling aside, half is carried below 60 cm⁻¹ and nine tenths below 192, and the lowest three branches carry 60%. With tunnelling, the conductivity within such a grain is 1.55 W/(m K) along a, 1.55 along b and 2.25 along c. Tunnelling isn't calculated again for the mean values without four-phonon scattering and with one isotope of each element, but is held at 0.66 W/(m K).", "By the fitted force constants, the lowest optical mode at Γ is 54 cm⁻¹, moving the atoms mostly perpendicular to c, with 51% of its kinetic energy on Na, 27% on O and 22% on Fe; and the lowest mode of the waves that double the cell, at M, is 43 cm⁻¹, with 49% of its kinetic energy on Na, 33% on O and 18% on Fe. A mode can be low because its atoms are heavy, so these shares needn't show which atom is held most loosely.", "At 600 K its phonons are strongly damped. Heat then also shifts their frequencies, which is left out, and can change the value by a third or more.", "A separate calculation of its harmonic spectrum, by frozen waves, found no imaginary mode at its own wavevectors.", "The remaining notes are on the crystal's structure and ground state.", "The crystal lies 10 meV per atom above another structure of this formula, one from the Materials Project in space group R-3m."]}, "run_times": {"this_property": ["Drawing of randomly displaced supercells: 2 s on 4 vCPUs (AMD EPYC).", "r²SCAN+U single point, 90 runs (spin-polarised): from 9 s (48 atoms, 2×2×2 k-mesh) to 35 s (80 atoms, 2×2×2 k-mesh) on 16 vCPUs (AMD EPYC), summing to 28 min.", "PBEsol+U single point, 2 runs (16 atoms, spin-polarised): 11 s (36 k-points) and 27 s (192 k-points) on 4 vCPUs (AMD EPYC).", "PBEsol+U relaxation (16 atoms, 36 k-points, spin-polarised, 5 steps): 23 s on 4 vCPUs (AMD EPYC).", "PBEsol+U single point with band energies, 2 runs (16 atoms, 192 k-points, spin-polarised): 15 s (bands at 20 k-points) and 19 s (bands at 55 k-points) on 16 vCPUs (AMD EPYC).", "PBEsol+U single point with band energies (16 atoms, 192 k-points, bands at 10 k-points, spin-polarised): 36 s on 4 vCPUs (AMD EPYC).", "PBEsol+U DFPT permittivity and Born charges with their ground state (16 atoms, 64 k-points, further k-points of its own for the field's response, spin-polarised): 41 s on 16 vCPUs (AMD EPYC).", "phono3py and FourPhonon, phonon Boltzmann transport with three-phonon scattering and randomly sampled four-phonon processes, after a fit of force constants to given forces (16 atoms, 567 three-phonon q-points): 3.2 min on 16 vCPUs (AMD EPYC).", "Together these used 8.7 vCPU-hours."]}}